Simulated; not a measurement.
{"step": "CH3* + O* → CH2* + OH*", "face": "Pt(111)", "about": "Part of a network of reactions for the thermal atomic layer deposition of Pt on itself. The slab was cut from the crystal at rev-vdW-DF2's lattice (a = 3.954 Å), and is 6.8 Å thick, with its lowest 50% of atoms held. In rev-vdW-DF2's tests of this slab with Cl, CO and an adatom, a finer k-mesh than the energies' moved an energy of adsorption by up to 0.02 eV (1.5%), a wider cell (where the site was the same) by 0.03 eV (1.7%), and more held layers by 0.04 eV (2.7%), where the percentages are of those energies' mean size.", "method": "Plane-wave PAW DFT in our DFT code. rev-vdW-DF2 made the structures and vibrations, from starts that learned potentials proposed, and r²SCAN+rVV10, optB88-vdW and RPBE are single points on those structures. optB88-vdW is close kin to rev-vdW-DF2, so their agreement shows little, and RPBE has no dispersion, so it binds large fragments too weakly. A star marks what is adsorbed. Each fragment is alone in its cell on a clean face, where a film that grows is crowded and rough. Energies are electronic, with no zero-point energy unless they say so. The slab is Pt76, with its lowest 38 atoms held, in a cell of 1.29 nm² by 22.5 Å, with a dipole correction. Its k-mesh is 2×2 shifted for structures and 3×3 shifted for energies, which are extrapolated from a Gaussian smearing of 0.2 eV. Each energy had a search for lower electronic states. rev-vdW-DF2's also tested for a magnet, and the other methods have spin only where it found one. Wavenumbers are with the slab held still, so by the reduced mass the stretch of a bond to one of its atoms is too low, by up to about half where that atom is much the lighter. Reactants and products are each at their lowest found, and apart, from runs that aren't among those timed here. Atoms count as bonded within 1.22 times the sum of their covalent radii plus 0.1 Å, and hollows of different stacking aren't told apart.", "search": "The learned potential PET-MAD began 18 scans and 40 guesses with the bonds half made, and refined the lowest, which it also tried at 24 other places. Another learned potential climbed from 32 copies of the lowest tops. DFT tried 2 of the lowest paths, and a lower one may exist. Moves between sites and conformers are taken to be faster than the step. One calculator jumped between all these structures, which is the likely cause of any warning on its trajectory's energy.", "known_errors": ["Against 15 barriers of small molecules on Ru, Rh, Ir and NiAl, derived from measurements (three are those of functionals that match molecular beams, one of them RPBE), the mean absolute error was 0.41 eV (46% of the mean size) in rev-vdW-DF2, 0.50 (55%) in r²SCAN+rVV10, 0.35 (39%) in optB88-vdW and 0.16 (18%) in RPBE. On average rev-vdW-DF2 put the 7 from the gas 0.56 eV (77%) too low, the 5 splittings on the surface 0.29 eV (31%) too low and the 3 recombinations 0.28 eV (22%) too high. In rev-vdW-DF2, 29 differences between them of over 0.2 eV (0.87 on average) were 58% off, and 86% had the right sign. So rev-vdW-DF2 missed our pass mark (0.2 eV and 25%, with differences under 50% off and 85% right in sign). RPBE met it. Trends between faces are barely tested. No measured case had a halogen, a precursor or a large ligand, or was on Mo or a silicide.", "A random 162 steps were searched again on PET-MAD alone, about three times as hard and from another seed. In rev-vdW-DF2 its top was over 0.1 eV lower (about 14% of a typical barrier) in 24, and that much higher in 11. Only 10 of the lower ones were converged saddles that lead to the products, and those were at most 0.5 eV lower.", "As a test of the program alone, VASP made r²SCAN+rVV10 single points on the same structures for 1099 steps of smaller fragments without spin. Its barriers differed from our DFT code's by a mean 0.004 eV (0.6% of their mean size), and by at most 0.03."], "outcome": "The top is a saddle that was converged on DFT's forces, with a negative curvature along its mode. DFT relaxations from its two sides gave the structures before and after it. Those could stop at 0.05 eV/Å, so either may be a shelf and no true minimum.", "top_above_the_reactants_eV": {"rev-vdW-DF2": 1.46, "r²SCAN+rVV10": 1.6, "optB88-vdW": 1.54, "RPBE": 1.55, "range": "0.14 eV, 9% of their mean size (0.14 eV without RPBE)"}, "reaction_energy_eV": {"rev-vdW-DF2": 0.12, "r²SCAN+rVV10": 0.13, "optB88-vdW": 0.19, "RPBE": 0.17, "range": "0.07 eV, 46% of their mean size (0.07 eV without RPBE)", "signs": "agree"}, "rates": {"about": "By transition-state theory, at kT/h over the highest in free energy of the top and the two sides, with no tunnelling, diffusion or count of equivalent paths. Where two fragments meet, a constant is per site, and is to be multiplied by both coverages. The adsorbate's atoms vibrate harmonically on a rigid slab, with imaginary modes and those under 50 cm⁻¹ raised to that, which understates the entropy of what is loosely bound.", "°C": [200, 300, 400], "forward": {"rev-vdW-DF2_zero_point_change_to_the_top_eV": -0.16, "rev-vdW-DF2_prefactor_over_the_top_at_300_°C_per_s": "9.5e+11", "log10_rate_constant_per_s": {"rev-vdW-DF2": [-2.0, 0.5, 2.2], "r²SCAN+rVV10": [-3.5, -0.7, 1.2], "optB88-vdW": [-2.8, -0.2, 1.6], "RPBE": [-2.9, -0.2, 1.6], "range": [1.5, 1.2, 1.0], "range_without_RPBE": [1.5, 1.2, 1.0]}}, "backward": {"rev-vdW-DF2_zero_point_change_to_the_top_eV": -0.15, "rev-vdW-DF2_prefactor_over_the_top_at_300_°C_per_s": "7.6e+12", "log10_rate_constant_per_s": {"rev-vdW-DF2": [0.2, 2.4, 4.0], "r²SCAN+rVV10": [-1.3, 1.2, 3.0], "optB88-vdW": [0.0, 2.3, 3.9], "RPBE": [-0.2, 2.1, 3.8], "range": [1.5, 1.2, 1.0], "range_without_RPBE": [1.5, 1.2, 1.0]}}}, "in_rev-vdW-DF2": {"apart": {"CH3*": "C to 1 Pt", "O*": "O to 3 Pt", "CH2*": "C to 2 Pt", "OH*": "O to 2 Pt"}, "along_the_path": {"before": {"eV_against_the_top_on_the_structures_mesh": -1.02, "parting_C1–H3_Å": 1.1, "forming_H3–O5_Å": 2.65, "bonded": "C to 1 Pt; O to 3 Pt"}, "top": {"eV_against_the_top_on_the_structures_mesh": 0.0, "parting_C1–H3_Å": 1.36, "forming_H3–O5_Å": 1.22, "bonded": "C to 1 Pt; O to 2 Pt"}, "after": {"eV_against_the_top_on_the_structures_mesh": -1.24, "parting_C1–H3_Å": 2.88, "forming_H3–O5_Å": 0.98, "bonded": "C to 2 Pt; O to 2 Pt"}}, "at_the_top": {"bonds_to_the_slab_Å": {"C1–Pt(s)": [1.98], "O5–Pt(s)": [2.06, 2.06]}, "own_bonds_Å": {"C1–H2": 1.1, "C1–H3": 1.36, "C1–H4": 1.1, "H3–O5": 1.22}, "bader_charge_e": -0.51, "bader_charges_e": {"C1": -0.24, "H2": 0.05, "H3": 0.38, "H4": 0.05, "O5": -0.75}, "work_function_eV": {"clean": 5.95, "with_it": 5.73}, "d_band_centre_of_the_bonded_atoms_when_clean_eV": -2.18, "largest_move_of_a_slab_atom_Å": 0.21, "wavenumbers_cm-1": "1330i 131 194 295 437 458 534 612 747 881 1122 1187 1319 2962 3055", "structure_Å": "C1 0.00 0.00 2.04; H2 -0.90 -0.32 2.58; H3 0.80 -1.09 1.91; H4 0.58 0.76 2.58; O5 1.49 -2.02 1.52; Pt(s) -0.11 0.13 0.07; Pt(s) 0.38 -2.93 0.05; Pt(s) 2.69 -1.21 0.05"}}, "run_times": ["a search for a fragment's poses with the learned potential PET-MAD (80 atoms): 150 s on 16 vCPUs (Intel Xeon).", "a search for a step's saddles with the learned potential PET-MAD (81 atoms): 2,891 s on 16 vCPUs (Intel Xeon).", "rev-vdW-DF2 search for a saddle and its ends in our DFT code, with the learned potential PET-MAD choosing the steps (81 atoms): 2,170 s on 16 vCPUs (Intel Xeon).", "rev-vdW-DF2 relaxation of a slab in our DFT code (76 atoms): 85 s on 16 vCPUs (Intel Xeon).", "rev-vdW-DF2 single point on a slab in our DFT code, with a search for lower electronic states, 3 runs (76 to 81 atoms): 46 to 870 s each on 16 vCPUs (AMD EPYC, Intel Xeon).", "r²SCAN+rVV10 single point on a slab in our DFT code, with a search for lower electronic states, 2 runs (76 to 81 atoms): 208 to 470 s each on 16 vCPUs (AMD EPYC, Intel Xeon).", "optB88-vdW single point on a slab in our DFT code, with a search for lower electronic states, 2 runs (76 to 81 atoms): 71 to 206 s each on 16 vCPUs (AMD EPYC, Intel Xeon).", "RPBE single point on a slab in our DFT code, with a search for lower electronic states, 2 runs (76 to 81 atoms): 78 to 120 s each on 16 vCPUs (AMD EPYC, Intel Xeon).", "searches for saddles and their ends with a learned potential, and not DFT (81 atoms): 15 s on one shared H100.", "rev-vdW-DF2 force constants of an adsorbate by finite differences in our DFT code (81 atoms): 2,324 s on 16 vCPUs (Intel Xeon)."]}